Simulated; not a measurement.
{"property": "hyperfine couplings of a paramagnetic defect, as ESR and ENDOR would see them", "host": "polar orthorhombic HfO₂", "formula": "HfO2", "defect": "Mg on a site of Hf next to an interstitial H", "symbol": "Mg_Hf–H_i", "charge": 0, "spin_S": "1/2", "method": "Every coupling is calculated by DFT, and not measured, in the plane-wave PAW program VASP 6.6.1 (a patched build), with the tensors as in Szász, Hornos, Marsman and Gali (Phys. Rev. B 88, 075202). Each is under its method's name: the screened hybrid HSE06; DD-PBE0, an unscreened hybrid with a share of 1/ε∞ = 0.212 of exact exchange (with ε∞ from r²SCAN in our DFT code); the meta-GGA r²SCAN; or the GGA PBEsol. With less exact exchange a trapped carrier tends to spread further. The cell has 144 sites, on r²SCAN's lattice from our DFT code, with the Γ point alone, a cutoff of 405 eV and the PAW files H, Hf_sv, Mg_pv and O. The starting structure and the spin came from an earlier search over sites, shapes and spins, in r²SCAN and HSE06 in our DFT code. HSE06 relaxed it at that spin, aiming at forces under 0.05 eV/Å. Each method was then made self-consistent at that one structure and spin, from HSE06's orbitals. The contact term includes VASP's perturbative term for the core's polarisation at O, which VASP finds with a GGA's potential in every method. It leaves out the frozen core's polarisation at Hf and Mg. No quadrupole coupling is given for Hf, as the field gradient there depends too much on the PAW file or on spin–orbit coupling. The calculation is scalar-relativistic, with no spin–orbit coupling, and so has no g shift and no orbital term. It has no vibrations either. Nuclear spins, moments and abundances are from EasySpin's table, after Stone (IAEA INDC(NDS)-0658 and 0650).", "lab_check": "For nuclei other than transition-metal guests' own, the method passed its check against 73 measured couplings of 45 centres: HSE06's median error in a coupling's size was 7%, with 65 within 30%. DD-PBE0's was 7%, r²SCAN's 10% and PBEsol's 19%. HSE06's median error in 16 measured quadrupole couplings' sizes was 8%, and 58 of 71 centres had the point group of their source's model. Signs weren't checked, and many of the measured values were read from abstracts or from others' tables. Another 8 measured centres have no finished calculation.", "known_error": "In tests in HSE06 on a few centres, the largest coupling of the atom with the most spin changed by up to 7% in a cell twice as large (5 centres, in SiC, AlN, Si₃N₄ and HfO₂), by up to 3% with a higher cutoff and finer grids (9 centres), and by under 1% when relaxed further (10). In the first two of those tests, weaker couplings changed by up to 11% and 6%. All of those were at the Γ point. For five more centres in smaller cells of InGaZnO₄, In₂O₃ and ZnO, three of them at a mean-value point, the higher cutoff and finer grids changed none by over 4%. In narrower gaps the spin reaches further, and the errors are larger: for Se⁺ in Si, in PBEsol, 512 sites on a mesh changed the nearest Si's coupling by about 20%, and a weaker one by over a factor of two. Each PAW file was tested on a few small radicals or free ions, against all-electron X2C in PySCF in the same functional, with the coupling's operator by our own code. Each isotope below has VASP's error in a for the worst test with s-like spin, and for the worst with pure p or d spin, whose a comes from polarisation alone, where there was such a test. Those errors are percentages of the all-electron HSE06 value, and a positive one lies on the side away from zero. With p or d spin, much of r²SCAN's and PBEsol's difference from HSE06 in a is this error in the core's treatment, so b and the atoms' spins compare the functionals more fairly. The field gradients weren't tested in that way. Quadrupole couplings of B, Zn, Ga, Ge and In may be somewhat off. Searching 61 defects again, with three times the random moves, found a lower state at 7 of their 183 stable charges (4%).", "definitions": "Couplings are for H = S·A·I, with the state's whole spin S, and include the sign of the isotope's magnetic moment. The isotropic part a is the contact term. The axial part b is half of the dipolar principal value of largest size, so an axial tensor has a + 2b along its axis and a − b across it. At g = 2, 28.0 MHz splits a line by 1 mT. Vzz is the electric field gradient's principal value of largest size, and η is |Vxx − Vyy|/|Vzz|. In the methods other than HSE06, b and Vzz are from the principal values whose axes lie nearest to HSE06's. An atom's spin is the net spin, in electrons, of all the space that is nearer to it than to any other atom, so a vacancy's is shared among its neighbours. The parts by angular momentum are those within its PAW sphere, which misses much of a diffuse orbital and can take in some of a neighbour's. Places are in Å from the defect's middle. They and the axes are in the Cartesian frame of the primitive cell below. A small v is a vacancy.", "notes": ["In the search this charge was never the lowest, at any Fermi level in the gap, so it would be seen only out of equilibrium, as after light or irradiation.", "In the search for starts this host's cell held electrons even around isovalent Zr, so a weakly held electron may be partly the host's own."], "structure_in_HSE06": {"in_words": "One Mg lies on a 7-fold site of Hf, with 7 O at 2.05 to 2.41 Å and 1 H at 2.16 Å. One H lies between the sites, with 1 O at 0.98 Å. Those two atoms are 2.16 Å apart.", "atoms_as_element_x_y_z_spin": ["Mg -0.20 0.28 -1.02 0.00", "H 0.20 -0.28 1.02 0.00", "O -0.57 -0.88 1.06 0.00", "O 1.24 1.02 0.37 0.00", "O -1.26 1.56 -2.24 0.00", "O 0.75 -1.48 -1.65 0.85", "O -1.83 -0.93 -1.67 0.04", "O -1.39 1.46 0.38 0.00", "O 1.95 -1.64 0.94 0.00", "O 1.48 1.14 -2.24 0.01", "Hf 0.26 -2.71 1.68 0.00", "O 1.44 1.05 2.88 0.00", "Hf 2.84 0.09 1.61 0.00", "Hf -2.44 0.15 1.63 0.00", "Hf 0.20 2.42 1.60 0.00", "O 0.74 -1.63 3.46 0.00", "O -1.17 1.45 2.90 0.00"]}, "spin_on_all_atoms_by_element": {"HSE06": {"H": 0.0, "Hf": -0.02, "Mg": -0.01, "O": 1.03}, "DD-PBE0": {"H": 0.0, "Hf": -0.02, "Mg": -0.01, "O": 1.03}, "r²SCAN": {"H": 0.0, "Hf": -0.03, "Mg": -0.01, "O": 1.03}, "PBEsol": {"H": 0.0, "Hf": -0.02, "Mg": 0.0, "O": 1.03}}, "isotopes": {"¹H": {"I": "1/2", "γ/2π_MHz/T": 42.577, "natural_abundance_percent": 99.9885, "tests_on_radicals": {"with s-like spin": {"all_electron_a_in_HSE06_MHz": 1440, "VASP's_error_percent": {"HSE06": 0, "r²SCAN": 1, "PBEsol": 0}}}}, "²⁵Mg": {"I": "5/2", "γ/2π_MHz/T": -2.608, "Q_barn": 0.199, "natural_abundance_percent": 10.0, "tests_on_radicals": {"with s-like spin": {"all_electron_a_in_HSE06_MHz": -177, "VASP's_error_percent": {"HSE06": 0, "r²SCAN": -6, "PBEsol": 0}}, "VASP's_error_in_b_in_HSE06_percent": 1}}, "¹⁷O": {"I": "5/2", "γ/2π_MHz/T": -5.774, "Q_barn": -0.0256, "natural_abundance_percent": 0.038, "tests_on_radicals": {"with s-like spin": {"all_electron_a_in_HSE06_MHz": -275, "VASP's_error_percent": {"HSE06": 3, "r²SCAN": 15, "PBEsol": 6}}, "with pure p spin": {"all_electron_a_in_HSE06_MHz": -58.8, "VASP's_error_percent": {"HSE06": 5, "r²SCAN": 69, "PBEsol": 19}}, "VASP's_error_in_b_in_HSE06_percent": 2}}, "¹⁷⁷Hf": {"I": "7/2", "γ/2π_MHz/T": 1.728, "Q_barn": 3.37, "natural_abundance_percent": 18.6, "tests_on_radicals": {"with pure d spin": "none", "with s-like spin": {"all_electron_a_in_HSE06_MHz": 511, "VASP's_error_percent": {"HSE06": 10, "r²SCAN": 10, "PBEsol": 12}}, "VASP's_error_in_b_in_HSE06_percent": -7}}}, "about_the_shells": "No symmetry was imposed on the runs. The approximate point group has those of the crystal's operations that keep the nearby atoms within 0.07 Å (0.2 Å in a flexible network, if its bonds match), and the main spins and their couplings within 15%, in HSE06 or on a mesh if one was run. Spins and tensors are averaged over it, since the supercell and its k-point often have less symmetry than the defect. Where they split like nuclei by more than that, the group found is too low. A shell is the nuclei of one element that lie about as far from the defect's middle and whose principal values match within about 5% of the largest, by symmetry or by chance. Its values are their mean, and its place, neighbours and axis are those of one of them. Only the defect's own atoms, those with the most spin and the most strongly coupled are given, and none that lies nearly as close to the defect's image in the next cell. The values are for one frozen structure, whose spin can be gathered on fewer atoms than ESR finds. A real centre that hops or tunnels between like distortions shows their average, and one on another of the host's sites may differ.", "approximate_point_group": "C1", "shells": [{"nucleus": "¹H", "count": 1, "role": "the defect's own", "place_Å": "0.20 -0.28 1.02", "from_the_nearest_atom_with_the_most_spin_Å": 2.99, "neighbours": "1 O at 0.98 Å, 1 Mg at 2.16 Å and 1 Hf at 2.52 Å", "spin_on_each_atom": {"HSE06": 0.0, "DD-PBE0": 0.0, "r²SCAN": 0.0, "PBEsol": 0.0}, "isotropic_a_MHz": {"HSE06": -0.24, "DD-PBE0": -0.24, "r²SCAN": -0.31, "PBEsol": -0.29}, "axial_b_MHz": {"HSE06": 2.37, "DD-PBE0": 2.32, "r²SCAN": 2.16, "PBEsol": 1.76}, "principal_values_in_HSE06_MHz": [4.5, -3.02, -2.19], "axis_of_b_in_HSE06": "-0.15 0.43 0.89"}, {"nucleus": "²⁵Mg", "count": 1, "role": "the defect's own", "place_Å": "-0.20 0.28 -1.02", "from_the_nearest_atom_with_the_most_spin_Å": 2.1, "neighbours": "7 O at 2.05 to 2.41 Å and 1 H at 2.16 Å", "spin_on_each_atom": {"HSE06": -0.005, "DD-PBE0": -0.005, "r²SCAN": -0.005, "PBEsol": -0.004}, "spin_in_its_sphere_in_HSE06": {"s": -0.001, "p": -0.001, "d": -0.001}, "isotropic_a_MHz": {"HSE06": 2.81, "DD-PBE0": 2.76, "r²SCAN": 2.77, "PBEsol": 2.65}, "axial_b_MHz": {"HSE06": -0.24, "DD-PBE0": -0.24, "r²SCAN": -0.17, "PBEsol": -0.16}, "principal_values_in_HSE06_MHz": [3.05, 3.04, 2.32], "axis_of_b_in_HSE06": "-0.44 0.85 0.31", "quadrupole_coupling_eQVzz/h_MHz": {"HSE06": 7.19, "DD-PBE0": 7.18, "r²SCAN": 7.43, "PBEsol": 7.17}, "η_in_HSE06": 0.4}, {"nucleus": "¹⁷O", "count": 1, "role": "the one with the most spin in HSE06", "place_Å": "0.75 -1.48 -1.65", "neighbours": "1 Mg at 2.10 Å and 2 Hf at 2.24 to 2.27 Å", "spin_on_each_atom": {"HSE06": 0.849, "DD-PBE0": 0.831, "r²SCAN": 0.768, "PBEsol": 0.616}, "spin_in_its_sphere_in_HSE06": {"s": 0.012, "p": 0.679}, "isotropic_a_MHz": {"HSE06": -47.4, "DD-PBE0": -44.4, "r²SCAN": -93.2, "PBEsol": -23.9}, "core's_part_of_a_in_HSE06_MHz": 107, "axial_b_MHz": {"HSE06": -126, "DD-PBE0": -124, "r²SCAN": -116, "PBEsol": -90.9}, "principal_values_in_HSE06_MHz": [-300, 79.5, 78.1], "axis_of_b_in_HSE06": "0.78 0.50 -0.38", "quadrupole_coupling_eQVzz/h_MHz": {"HSE06": -14.4, "DD-PBE0": -14.1, "r²SCAN": -12.9, "PBEsol": -9.61}, "η_in_HSE06": 0.06}, {"nucleus": "¹⁷O", "count": 1, "place_Å": "3.29 -0.92 -1.63", "from_the_nearest_atom_with_the_most_spin_Å": 2.6, "neighbours": "3 Hf at 2.02 to 2.21 Å", "spin_on_each_atom": {"HSE06": 0.064, "DD-PBE0": 0.07, "r²SCAN": 0.084, "PBEsol": 0.108}, "spin_in_its_sphere_in_HSE06": {"s": 0.002, "p": 0.059}, "isotropic_a_MHz": {"HSE06": -12.9, "DD-PBE0": -12.1, "r²SCAN": -16.7, "PBEsol": -9.13}, "core's_part_of_a_in_HSE06_MHz": 9.56, "axial_b_MHz": {"HSE06": -11.5, "DD-PBE0": -12.3, "r²SCAN": -14.4, "PBEsol": -17.1}, "principal_values_in_HSE06_MHz": [-35.8, -1.48, -1.27], "axis_of_b_in_HSE06": "1.00 -0.04 0.01", "quadrupole_coupling_eQVzz/h_MHz": {"HSE06": 1.93, "DD-PBE0": 1.9, "r²SCAN": 1.82, "PBEsol": 1.75}, "η_in_HSE06": 0.58}, {"nucleus": "¹⁷O", "count": 1, "place_Å": "-1.83 -0.93 -1.67", "from_the_nearest_atom_with_the_most_spin_Å": 2.64, "neighbours": "2 Hf at 2.00 to 2.09 Å and 1 Mg at 2.13 Å", "spin_on_each_atom": {"HSE06": 0.044, "DD-PBE0": 0.05, "r²SCAN": 0.074, "PBEsol": 0.114}, "spin_in_its_sphere_in_HSE06": {"s": 0.001, "p": 0.04}, "isotropic_a_MHz": {"HSE06": -8.53, "DD-PBE0": -8.38, "r²SCAN": -13.3, "PBEsol": -8.12}, "core's_part_of_a_in_HSE06_MHz": 6.45, "axial_b_MHz": {"HSE06": -7.92, "DD-PBE0": -8.86, "r²SCAN": -12.5, "PBEsol": -17.7}, "principal_values_in_HSE06_MHz": [-24.4, -0.73, -0.49], "axis_of_b_in_HSE06": "0.93 -0.36 -0.02", "quadrupole_coupling_eQVzz/h_MHz": {"HSE06": -1.08, "DD-PBE0": -1.03, "r²SCAN": -0.9, "PBEsol": -0.12}, "η_in_HSE06": 0.78}, {"nucleus": "¹⁷⁷Hf", "count": 1, "place_Å": "0.19 -2.61 -3.50", "from_the_nearest_atom_with_the_most_spin_Å": 2.24, "neighbours": "7 O at 2.02 to 2.24 Å", "spin_on_each_atom": {"HSE06": -0.01, "DD-PBE0": -0.01, "r²SCAN": -0.01, "PBEsol": -0.008}, "spin_in_its_sphere_in_HSE06": {"p": -0.001, "d": -0.01}, "isotropic_a_MHz": {"HSE06": -16.1, "DD-PBE0": -15.6, "r²SCAN": -15.5, "PBEsol": -12.4}, "axial_b_MHz": {"HSE06": 0.34, "DD-PBE0": 0.32, "r²SCAN": 0.27, "PBEsol": 0.05}, "principal_values_in_HSE06_MHz": [-16.7, -16.2, -15.4], "axis_of_b_in_HSE06": "-0.43 0.79 -0.44"}, {"nucleus": "¹⁷⁷Hf", "count": 1, "place_Å": "2.54 -2.63 -0.87", "from_the_nearest_atom_with_the_most_spin_Å": 2.27, "neighbours": "7 O at 2.02 to 2.27 Å", "spin_on_each_atom": {"HSE06": -0.011, "DD-PBE0": -0.011, "r²SCAN": -0.011, "PBEsol": -0.009}, "spin_in_its_sphere_in_HSE06": {"p": -0.001, "d": -0.01}, "isotropic_a_MHz": {"HSE06": -14.7, "DD-PBE0": -14.3, "r²SCAN": -14.8, "PBEsol": -12.3}, "axial_b_MHz": {"HSE06": -0.6, "DD-PBE0": -0.56, "r²SCAN": -0.49, "PBEsol": -0.31}, "principal_values_in_HSE06_MHz": [-15.9, -14.6, -13.6]}, {"nucleus": "¹⁷O", "count": 1, "place_Å": "1.94 -1.59 -4.14", "from_the_nearest_atom_with_the_most_spin_Å": 2.76, "neighbours": "3 Hf at 2.05 to 2.15 Å", "spin_on_each_atom": {"HSE06": 0.023, "DD-PBE0": 0.024, "r²SCAN": 0.026, "PBEsol": 0.029}, "spin_in_its_sphere_in_HSE06": {"s": 0.001, "p": 0.022}, "isotropic_a_MHz": {"HSE06": -5.63, "DD-PBE0": -5.36, "r²SCAN": -6.36, "PBEsol": -4.05}, "core's_part_of_a_in_HSE06_MHz": 3.47, "axial_b_MHz": {"HSE06": -4.45, "DD-PBE0": -4.6, "r²SCAN": -4.92, "PBEsol": -4.95}, "principal_values_in_HSE06_MHz": [-14.5, -1.23, -1.12], "axis_of_b_in_HSE06": "-0.36 -0.02 0.93", "quadrupole_coupling_eQVzz/h_MHz": {"HSE06": 2.32, "DD-PBE0": 2.28, "r²SCAN": 2.18, "PBEsol": 2.0}, "η_in_HSE06": 0.68}], "agreement_between_methods": {"about": "Each is against HSE06. The overlap is 1 − Σ|s − s′|/Σ(|s| + |s′|) over all atoms, and is 1 where their spins are the same. The counts and the mean are over the shells above that have a principal value of 5 MHz or more in HSE06, and the mean is of the changes' sizes, in the principal value whose axis lies nearest to that of HSE06's largest. DD-PBE0 has nearly HSE06's share of exact exchange in this host, so their agreement is little test.", "DD-PBE0": {"overlap_of_the_atoms'_spins": 0.98, "shells_with_the_same_sign_of_a": "6 of 6", "same_strongest_shell": true, "mean_change_in_the_largest_principal_value_percent": 3}, "r²SCAN": {"overlap_of_the_atoms'_spins": 0.92, "shells_with_the_same_sign_of_a": "6 of 6", "same_strongest_shell": true, "mean_change_in_the_largest_principal_value_percent": 18}, "PBEsol": {"overlap_of_the_atoms'_spins": 0.78, "shells_with_the_same_sign_of_a": "6 of 6", "same_strongest_shell": true, "mean_change_in_the_largest_principal_value_percent": 30}}, "host_crystal": {"space_group": "Pca2_1", "primitive_cell_Å": ["0.0000 5.0301 0.0000", "0.0000 0.0000 5.0588", "5.2461 0.0000 0.0000"], "supercell_matrix": [[-2, 1, -1], [1, -2, -1], [-1, -2, 1]], "nearest_image_Å": 12.4}, "run_times": ["a rough start in PBEsol or PBEsol+U, an HSE06 relaxation, and the couplings in HSE06 and then in the three other methods, in VASP (145 atoms): 5,938 s on 16 vCPUs (AMD EPYC)."]}